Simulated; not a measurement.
{"formula": "RbNaLi6Si2O8", "space_group": "C2/m", "property": "band gap", "method": {"name": "HSE06, without phonons or spin–orbit coupling, but for the values that name the coupling", "program": "dft"}, "notes": ["HSE06's band edges were sought on its k-mesh, at points where the ground state's bands lie at or near their edges, and where its own levels pointed to a narrower gap. So a place that symmetry doesn't fix is usually taken from those bands, and is only rough.", "Coordinates of k are in the reciprocal axes of the conventional cell."], "values": {"band_gap_eV": 6.63, "gap_type": "indirect", "valence_top_at": "near k = (0, 0.34, 0)", "conduction_bottom_at": "Γ", "least_direct_gap_eV": 6.68, "least_direct_gap_at": "Γ", "band_gap_with_spin_orbit_eV": 6.63}, "structure": {"cell": {"a": 15.65, "b": 6.291, "c": 7.775, "beta": 90.53}, "sites": [["Rb", "4i", 0.2447, 0, 0.4693], ["Na", "4g", 0, 0.252, 0], ["Li", "4i", 0.0671, 0, 0.2839], ["Li", "4i", 0.3587, 0, 0.1345], ["Li", "8j", 0.0715, 0.2534, 0.6276], ["Li", "8j", 0.1866, 0.2574, 0.1385], ["Si", "4i", 0.1461, 0, 0.8599], ["Si", "4i", 0.4293, 0, 0.7081], ["O", "4i", 0.0522, 0, 0.7633], ["O", "4i", 0.1313, 0, 0.0683], ["O", "4i", 0.3839, 0, 0.8979], ["O", "4i", 0.4674, 0, 0.2576], ["O", "8j", 0.1004, 0.281, 0.3902], ["O", "8j", 0.1948, 0.219, 0.8018]], "relaxed_in": "r²SCAN", "starting_structure": "a calculated one from the Materials Project"}, "ground_state": {"method": "r²SCAN", "program": "dft", "energy_above_hull_meV_per_atom": 0, "band_gap_eV": 5.62, "magnetic_order": "none"}, "notes_on_the_results": {"notes": ["Spin–orbit coupling doesn't change the gap in r²SCAN on this structure, and so is taken not to change HSE06's."], "on_the_method": {"known_error": "In our tests on 19 crystals other than halides to which it gave over 6 eV, HSE06 missed the measured gap, mostly an edge of absorption, by 0.65 eV on average, and was usually too narrow."}}, "run_times": {"this_property": ["HSE06 single point with band energies (36 atoms, 18 k-points, bands at 5 k-points): 35 s on 16 vCPUs (AMD EPYC).", "r²SCAN+SOC single point with band energies (36 atoms, 30 k-points, with a search for the band edges over many further k-points): 22 s on 16 vCPUs (AMD EPYC).", "Together these used 15 vCPU-minutes.", "Of these, the runs added for a study of the band edges with spin–orbit coupling (methods run: r²SCAN+SOC) used 5.9 vCPU-minutes.", "A calculation may also rest on runs that weren't added for it."]}}